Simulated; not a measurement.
{"formula": "Cs2BaCu2Cl6", "space_group": "C2/m", "property": "effective masses", "method": {"name": "r²SCAN+rVV10 without spin–orbit coupling or phonons, as the bare bands' conductivity masses, averaged over each edge's carriers at 300 K", "program": "The DFT code and BoltzTraP2 26.3.1", "known_error": "We have no test on bands as narrow as its holes', whose masses depend strongly on the functional, and whose real carriers often hop as small polarons, while in our tests the electrons' masses of 12 semiconductors were 8% off HSE06's."}, "notes": ["A carrier's mass is the harmonic mean over directions.", "The distance to the next band is the least at one k-point, among the states within 0.1 eV of the edge.", "Coordinates of k are in the reciprocal axes of the conventional cell.", "The remaining notes are on the crystal's structure and ground state.", "r²SCAN binds monovalent Cu in halides too weakly against divalent Cu and the metal, by 0.3 to 0.5 eV for each Cu atom in our tests against measurement. So it makes the real CuCl, CuBr and CuI unstable, and halides with less Cu too stable.", "r²SCAN+rVV10 puts Cu's and Ag's filled d levels too high, so such a compound's gap is typically 1 to 2 eV too narrow, and can close."], "caution": "The crystal's structure or ground state is in some doubt; see the notes after the results.", "structure": {"cell": {"a": 13.203, "b": 7.578, "c": 8.048, "beta": 120.04}, "sites": [["Cs", "4i", 0.2281, 0, 0.7119], ["Ba", "2a", 0, 0, 0], ["Cu", "4i", 0.4545, 0, 0.3121], ["Cl", "4i", 0.2608, 0, 0.1763], ["Cl", "8j", 0.0492, 0.2542, 0.3186]], "relaxed_in": "r²SCAN+rVV10", "starting_structure": "a calculated one from the Alexandria database"}, "values": {"electron_mass_mₑ": 0.48, "electron_masses_by_direction_mₑ": {"along b": 0.45, "at 7° from the normal to the bc plane": 0.46, "at 7° from c": 0.54}, "electron_density_of_states_mass_mₑ": 0.47, "effective_density_of_conduction_states_at_300_K_per_cm3": 8.1e+18, "conduction_bottom_at": "Γ", "distance_to_the_next_conduction_band_eV": 0.56, "hole_mass_mₑ": 8.4, "hole_masses_by_direction_mₑ": {"along b": 3.5, "at 16° from [10−1]": 22, "at 15° from [101]": 41}, "hole_density_of_states_mass_mₑ": 8.8, "effective_density_of_valence_states_at_300_K_per_cm3": 6.6e+20, "valence_top_at": "zone-boundary point k = (0, 0, 0.5)", "distance_to_the_next_valence_band_eV": 0.0}, "ground_state": {"method": "r²SCAN+rVV10", "program": "dft", "energy_above_hull_meV_per_atom": 76, "magnetic_order": "none"}, "notes_on_the_results": {"notes": ["The remaining notes are on the crystal's structure and ground state.", "The crystal's relaxation moved far from the starting structure."]}, "run_times": {"this_property": ["r²SCAN+rVV10 single point with band energies, 5 runs (11 atoms, 3×3×3 k-mesh): from 10 s (bands at 55 k-points) to 27 s (bands at 320 k-points) on 16 vCPUs (Intel Xeon), summing to 91 s.", "BoltzTraP2, band interpolation and Boltzmann transport (11 atoms, 6 bands, 458 irreducible k-points): 8 s on 4 vCPUs (Intel Xeon).", "Together these used 25 vCPU-minutes."]}}